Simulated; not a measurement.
{"formula": "AgScTe2", "space_group": "P-3m1", "property": "relaxed structure and formation energy", "method": {"name": "r²SCAN+rVV10", "program": "dft", "known_error": "On compounds with a large volume per atom in our tests, it missed measured formation enthalpies by 0.06 eV per atom and volumes by 1.7% on average. Its competing phases and elements may have used any of our builds. Put on one zero, their energies agreed within 0.13 meV per atom in nine of ten, but about one magnetic run in fifty ended in another state."}, "notes": ["A learned potential took the relaxation's first steps, and DFT finished it. No distortion of lower symmetry was looked for, except any that an order of spins or orbitals brings, so the crystal may be unstable against one.", "The values with spin–orbit coupling rest on a further run, with no atom moved. All the others leave it out.", "The hull is built from a list of measured and predicted phases of these elements, in the same method. Most of those were relaxed by a learned potential and then loosely by DFT, which in a few left the potential's cell as it was.", "In our tests the cohesive energies of 22 transition metals missed by 0.4 eV per atom on average, and a compound carries its elements' errors in proportion.", "The formation energy is relative to fcc Ag, hcp Sc (ferromagnetic in r²SCAN+rVV10, unlike the real metal; the moments lower that metal by about 40 meV per Sc atom) and trigonal Te.", "r²SCAN+rVV10 puts Cu's and Ag's filled d levels too high, so such a compound's gap is typically 0.6 to 1.1 eV too narrow, and can close.", "With spin–orbit coupling a gap in r²SCAN+rVV10 is usually too narrow, so it needn't be nearer the real one than the gap without."], "caution": "Some of these results are doubtful; see the notes after them.", "structure": {"cell": {"a": 4.185, "c": 6.857}, "sites": [["Ag", "1a", 0, 0, 0], ["Sc", "1b", 0, 0, 0.5], ["Te", "2d", "1/3", "2/3", 0.2563]], "relaxed_in": "r²SCAN+rVV10", "before_relaxation": {"source": "a calculated one from the Alexandria database", "space_group": "P-3m1", "cell": {"a": 4.227, "c": 6.879}, "sites": [["Ag", "1a", 0, 0, 0], ["Sc", "1b", 0, 0, 0.5], ["Te", "2d", "1/3", "2/3", 0.257]]}}, "values": {"formation_energy_eV_per_atom": -0.928, "energy_above_hull_meV_per_atom": 4, "cohesive_energy_eV_per_atom": 4.03, "band_gap_eV": 0.4, "gap_is_direct": false, "least_direct_gap_eV": 1.08, "density_g_per_cm3": 6.51, "volume_Å3_per_atom": 26.0, "magnetic_order": "none", "formation_energy_with_spin_orbit_eV_per_atom": -0.918, "band_gap_with_spin_orbit_eV": 0.13, "least_direct_gap_with_spin_orbit_eV": 0.82, "dimensions_of_bonding": 3, "is_polar": false, "nearest_neighbours_Å": {"Sc–Te": 2.94, "Ag–Te": 2.99}, "neighbours": {"Ag": "6 Te at 2.99 Å and 2 Sc at 3.43 Å [AgTe₆ octahedron]", "Sc": "6 Te at 2.94 Å and 2 Ag at 3.43 Å [ScTe₆ octahedron]", "Te": "3 Sc at 2.94 Å and 3 Ag at 2.99 Å"}, "lowest_mixture_of_other_formulas": [{"formula": "Sc2Te3", "space_group": "Fddd", "share_of_atoms": 0.625, "formation_energy_eV_per_atom": -1.442, "structure_is_from": "the Materials Project"}, {"formula": "Ag2Te", "space_group": "P2_1/c", "share_of_atoms": 0.375, "formation_energy_eV_per_atom": -0.081, "structure_is_from": "the Materials Project"}], "energy_above_that_mixture_meV_per_atom": 4}, "notes_on_the_results": {"notes": ["With a gap as narrow as this crystal's, r²SCAN+rVV10 can put the wrong valley lowest, as it does in Ge.", "Through its 6 Te, Ag shares faces with 2 Sc, edges with 6 Ag, and corners with 12 Sc. Through its 6 Te, Sc shares faces with 2 Ag, edges with 6 Sc, and corners with 12 Ag.", "Another structure of this formula, one built by analogy with a form of YAgTe₂, in space group P-42_1m, lies 14 meV per atom above the crystal.", "The relaxed crystal is itself among the listed phases, one built by analogy with a form of AgScSe₂.", "No moments survive from a start with parallel spins.", "The band gap is indirect, from A to L. The least direct gap lies at A."]}, "run_times": {"relaxation_and_ground_state": ["The learned potential PET-MAD, first guess at the structure, which DFT may not use (4 atoms): 14 s on 4 vCPUs (AMD EPYC).", "r²SCAN+rVV10 single point, 4 runs (4 atoms): from 6 s (144 k-points) to 9 s (450 k-points) on 4 vCPUs (AMD EPYC), summing to 31 s.", "r²SCAN+rVV10 relaxation (4 atoms, 240 k-points, 5 steps): 9 s on 4 vCPUs (AMD EPYC).", "r²SCAN+rVV10 single point with band energies, 3 runs (4 atoms, 288 k-points): from 6 s (bands at 15 k-points) to 12 s (bands at 174 k-points) on 4 vCPUs (AMD EPYC), summing to 25 s.", "r²SCAN+rVV10+SOC single point with band energies (4 atoms, 144 k-points, bands at 10 k-points): 10 s on 4 vCPUs (AMD EPYC).", "r²SCAN+rVV10+SOC single point with band energies (4 atoms, 144 k-points, with a search for the band edges over many further k-points): 6 s on 16 vCPUs (AMD EPYC).", "Together these used 7.5 vCPU-minutes."]}}